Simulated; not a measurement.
{"formula": "Ba2AcNpO6", "space_group": "P2_1/c", "property": "magnetic ground state among collinear orders", "method": {"name": "r²SCAN", "program": "dft", "known_error": "On compounds of Ce, Yb and the actinides in our tests, it told rightly whether a magnet has a net moment or is an antiferromagnet in 29 of 41, and gave moments to 30 of 43 that have no magnetic order."}, "notes": ["The moments are spins alone, and a site's is that within a sphere whose radius is about 0.4 of its atom's shortest bond.", "A label such as O2 counts that element's sites, in the structure's order.", "The values with spin–orbit coupling rest on a further run, with no atom moved and the spins started along c. All the others leave it out. A small change in an actinide's spin doesn't show that the coupling matters little.", "A partly filled 5f shell has several states in r²SCAN, and a calculation can end in one that is up to 0.1 eV per atom above the lowest, with another gap and another ranking of the magnetic orders.", "The moments on neptunium are the spins alone, without the orbital moment, which opposes the spin and is usually as large or larger. The real moments on neptunium, and their order, may be quite different, or they may vanish.", "r²SCAN puts the filled 5f levels of neptunium too high and the empty ones too low, so the real gap may be much wider than r²SCAN's, as it was by 1.5 to 2 eV in our tests of three dioxides.", "With spin–orbit coupling a gap in r²SCAN is usually too narrow, so it needn't be nearer the real one than the gap without."], "caution": "Some of these results are doubtful; see the notes after them.", "structure": {"cell": {"a": 6.324, "b": 6.377, "c": 10.926, "beta": 124.82}, "sites": [["Ba", "4e", 0.2569, 0.0344, 0.7494], ["Ac", "2a", 0, 0, 0], ["Np", "2d", 0.5, 0, 0.5], ["O", "4e", 0.174, 0.0342, 0.2687], ["O", "4e", 0.2718, 0.6888, 0.0443], ["O", "4e", 0.3643, 0.2271, 0.0537]], "relaxed_in": "r²SCAN", "starting_structure": "a calculated one from the Alexandria database"}, "values": {"magnetic_order": "antiferromagnetic", "kind_of_order_is_decided_in_this_method": true, "net_moment_μB_per_formula_unit": 0.0, "site_moments_μB": {"Np": [1.83, -1.83], "O2": [0.04, -0.04], "O3": [0.04, -0.04]}, "with_spin_orbit": {"sizes_of_spin_moments_μB": {"Np": 1.69}}, "without_it_on_the_same_k_points": {"sizes_of_spin_moments_μB": {"Np": 1.83}}, "list_of_orders": [{"order": "the ground state's order (spins opposed in all of the Np–Np pairs at 6.32 Å and none at 6.37 Å)", "energy_meV_per_magnetic_atom": -0.7}, {"order": "spins opposed in 1/3 of the Np–Np pairs at 6.32 Å and 2/3 at 6.37 Å", "energy_meV_per_magnetic_atom": -0.5}, {"order": "spins opposed in 2/3 of the Np–Np pairs at 6.32 Å and 1/3 at 6.37 Å", "energy_meV_per_magnetic_atom": -0.4}, {"order": "spins opposed in 1/3 of the Np–Np pairs at 6.32 Å and 1/3 at 6.37 Å", "energy_meV_per_magnetic_atom": -0.2}, {"order": "parallel spins", "energy_meV_per_magnetic_atom": 0}]}, "ground_state": {"method": "r²SCAN", "program": "dft", "energy_above_hull_meV_per_atom": 6}, "notes_on_the_results": {"notes": ["By their coarse meshes of k-points, the list's energies can be several meV off.", "The lowest orders that were compared lie within 1 meV per magnetic atom of each other, so in this method the crystal would order only below about 10 K, if at all, unless other pairs of spins couple more strongly.", "Spins are opposed in all of the Np–Np pairs at 6.32 Å and in none at 6.37 Å. The spins form alternating (1 0 −2) layers, 5.1 Å apart. With its spins parallel, the net moment is 2.00 μB per formula unit, which counts the spin outside the spheres too.", "This is the lowest state found from nine collinear starts. The list's distances and energies, per Np, are from rougher runs with fewer k-points, on the structure relaxed from parallel spins. With the full k-points, and relaxed only where that promised a gain, this state lies 0.7 meV per Np below parallel spins. Relaxing this order promised next to no gain, so its structure is the one to which the parallel start relaxed. The list leaves out further states, from −0.1 up.", "The ground state's band edges weren't searched for again with spin–orbit coupling, so its gap with that may be too wide."]}}